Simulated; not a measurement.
{"material": "P-6m2 MoP(0001) on I4/mmm Mn₃Ga(001)", "family": "joints between two conductors", "design": {"substrate": "Mn3Ga", "film": "MoP", "fit": 1}, "method": "One abrupt interface between two stoichiometric slabs in vacuum, at 0 K, with the film strained to the substrate. Indices are on the axes of each space group's standard setting. Each crystal was relaxed beforehand in r²SCAN+rVV10 in VASP. The learned potential PET-MAD ranked its faces and endings, and with D3 chose the arrangement, and but for magnetic metals and some other magnets set the film's thinning and inner displacements and each slab's far face, which DFT holds as they are. r²SCAN+rVV10 in our DFT code (PAW, 480 eV, dipole correction) relaxed up to 6 Å on each side of the interface, and the same atoms of each slab alone, for up to three pairs of endings. The values are those of the pair with the highest work of separation less the cost of its two cuts, which is the potential's less what the bare slabs gain in DFT.", "check_against_measurements": {"summary": "The works were compared with published values for 30 pairs. The 6 pairs of solid elements, whose values rest on estimated surface energies, were 0.27 J/m² off (root mean square), but the 24 of a metal on a carbide, nitride or boride, mostly measured as liquid drops and then raised by 28% (the median by which the solid metals' calculated surface energies exceed their liquids' measured surface tensions), were 1.3 J/m² too high on average, and their differences hardly beat predicting none (1.15 against 1.26 J/m²). The work functions of 41 faces, nearly all of elements, were 0.31 eV off, and 0.11 eV too low on average. Works between other compounds, and the distance, are unchecked. About a fifth of the library was added after this comparison: most of its magnets, ordered alloys and semimetals, every crystal of over 24 atoms, and those with Pr, Nd or a noble gas.", "properties": {"work of separation": {"bar": "missed, with an error in a change of 1.18 J/m², against a bar of 0.45 and 1.44 for predicting no change", "least_change_taken_as_resolved": "1.45 J/m²"}, "contact potential": {"bar": "missed, with an error in a change of 0.41 eV, against a bar of 0.30 and 0.82 for predicting no change", "least_change_taken_as_resolved": "0.45 eV"}}}, "warnings": ["r²SCAN often makes a magnetic metal's moments too large, as it may Mn₃Ga's.", "Nothing tests how far the two crystals would react in time, or whether this interface could be grown. Other faces, endings or oxygen contents can give very different values."], "substrate": {"formula": "Mn3Ga", "space_group": "I4/mmm", "lattice_lengths_A": [3.802, 3.802, 7.279], "face": "(001)", "cells_in_the_ending": 1, "outer_planes_before_relaxing": "Mn₂, MnGa at 1.8 Å", "on_the_relaxed_bare_face": "each element's outermost atom lies at a depth of 0.0 Å for Mn and 1.9 Å for Ga", "bare_work_function_eV": 4.28}, "film": {"formula": "MoP", "space_group": "P-6m2", "lattice_lengths_A": [3.229, 3.229, 3.18], "face": "(0001)", "cells_in_the_ending": 1, "outer_planes_before_relaxing": "Mo, P at 1.6 Å", "on_the_relaxed_bare_face": "each element's outermost atom lies at a depth of 0.0 Å for Mo and 1.4 Å for P", "note": "The lattice lengths are the unstrained crystal's, and the bare levels the strained film's.", "bare_work_function_eV": 4.25}, "fit": "5 cells of MoP(0001) on 3 of Mn₃Ga(001), with [10-10] along [110], in 43.4 Å² and 88 atoms; the film is strained by −0.1% and −3.9% in the plane and +1.2% along its normal", "values": {"work_of_separation_J_per_m2": 4.89, "shortest_distance_across_A": 2.53, "contact_potential_eV": -0.03}, "standard_errors": {}, "definitions": {"work_of_separation_J_per_m2": "The energy to part the interface into two relaxed slabs, with the film still strained.", "shortest_distance_across_A": "The shortest distance between an atom of the substrate and one of the film.", "contact_potential_eV": "The film's work function less the substrate's, on the bare faces that join."}, "search": ["the learned potential PET-MAD, with D3's dispersion, relaxed 32 placings of 4 pairs of endings, and has a work of separation of 6.30 J/m² for this one", "Mn₃Ga ends, before relaxing and in one cell of its face, in Mn₂, MnGa at 1.8 Å", "MoP ends, before relaxing and in one cell of its face, in Mo, P at 1.6 Å", "the potential has no spin, and was given V in place of Mn", "in the search, magnetic Mn₃Ga kept its bulk's structure throughout"], "other_endings": ["in the same DFT with Mn₃Ga ending in MnGa, Mn₂ at 1.8 Å, which ranks 0.55 J/m² behind: contact potential −0.11 eV and work of separation 4.38 J/m², with a bare work function of 4.36 eV for Mn₃Ga and Mo–Mn nearest across (its joined cell's furthest atom, of Mo, moved 0.11 Å)", "in the same DFT with MoP ending in P, Mo at 1.6 Å, which ranks 0.86 J/m² behind: contact potential +1.78 eV and work of separation 4.02 J/m², with a bare work function of 6.06 eV for MoP and P–Mn nearest across (its joined cell's furthest atom, of Mn, moved 0.30 Å)"], "bonding": "shortest distance across 2.53 Å (Mo–Mn, the film's atom first); contacts within 1.17 times their covalent radii and 0.7 Å of both atoms' shortest: Mo–Mn 36.9 per nm² at 2.53–3.03 Å", "magnetism": ["bulk Mn₃Ga is ferrimagnetic, with 3.7 µB on Mn (opposed) and 2.9 µB on Mn and 2.0 µB for each formula unit, which came lowest from 10 collinear starts in VASP's r²SCAN before it was relaxed, by 82 meV for each magnetic atom; longer and non-collinear orders weren't tried, and the real crystal's may differ", "in our DFT code's spheres, which differ from VASP's, its magnetic atoms nearest the interface have 3.3 to 3.4 µB on Mn, against 4.0 µB on Mn at the bare face; inside the slab they have 2.9 to 3.6 µB on Mn", "with spins started as in the bulk, the joined cell has 22.2 µB, and its parts 30.5"], "moments_of_the_structures_atoms_bohr_magnetons": [-3.95, 0.06, 2.78, 2.84, -3.58, -0.08, 2.93, 2.93, -3.59, -0.08, 2.74, 2.73, -3.62, -0.08, 3.32, 3.35, -3.95, 0.06, 2.78, 2.85, -3.59, -0.08, 2.92, 2.93, -3.58, -0.08, 2.74, 2.74, -3.66, -0.11, 3.36, 3.36, -3.95, 0.06, 2.77, 2.85, -3.58, -0.08, 2.92, 2.94, -3.59, -0.08, 2.73, 2.75, -3.62, -0.08, 3.35, 3.32, -0.06, -0.05, -0.01, -0.0, -0.0, -0.06, 0.02, -0.3, -0.06, -0.05, -0.01, -0.0, -0.0, -0.05, 0.02, -0.27, -0.06, -0.05, -0.01, -0.0, -0.0, -0.07, 0.02, -0.34, -0.06, -0.05, -0.01, -0.0, -0.0, -0.06, 0.02, -0.3, -0.06, -0.05, -0.01, -0.0, -0.0, -0.07, 0.02, -0.34], "structure": {"cell_A": [[3.802, 3.802, 0.0], [-7.605, 3.802, 0.0], [0.0, 0.0, 40.32]], "symbols": "Mn Ga Mn Mn Mn Ga Mn Mn Mn Ga Mn Mn Mn Ga Mn Mn Mn Ga Mn Mn Mn Ga Mn Mn Mn Ga Mn Mn Mn Ga Mn Mn Mn Ga Mn Mn Mn Ga Mn Mn Mn Ga Mn Mn Mn Ga Mn Mn P Mo P Mo P Mo P Mo P Mo P Mo P Mo P Mo P Mo P Mo P Mo P Mo P Mo P Mo P Mo P Mo P Mo P Mo P Mo P Mo", "substrate_atoms": 48, "positions_from_the_learned_potential_A": [[-3.8, 3.8, 7.13], [-1.9, 5.7, 7.13], [-3.8, 5.7, 8.95], [-1.9, 3.8, 8.95], [-1.9, 5.7, 10.77], [-3.8, 3.8, 10.77], [-1.9, 3.8, 12.59], [-3.8, 5.7, 12.59], [-3.8, 3.8, 14.41], [-1.9, 5.7, 14.41], [-3.8, 5.7, 16.22], [-1.9, 3.8, 16.22], [-1.9, 5.7, 18.04], [-3.8, 3.8, 18.04], [-1.9, 3.8, 19.86], [-3.8, 5.7, 19.86], [0.0, 0.0, 7.13], [-5.7, 5.7, 7.13], [0.0, 1.9, 8.95], [-5.7, 3.8, 8.95], [-5.7, 5.7, 10.77], [0.0, 0.0, 10.77], [-5.7, 3.8, 12.59], [0.0, 1.9, 12.59], [0.0, 0.0, 14.41], [-5.7, 5.7, 14.41], [0.0, 1.9, 16.22], [-5.7, 3.8, 16.22], [-5.7, 5.7, 18.04], [0.0, 0.0, 18.04], [-5.7, 3.8, 19.86], [0.0, 1.9, 19.86], [0.0, 3.8, 7.13], [-1.9, 1.9, 7.13], [-3.8, 1.9, 8.95], [1.9, 3.8, 8.95], [-1.9, 1.9, 10.77], [0.0, 3.8, 10.77], [1.9, 3.8, 12.59], [-3.8, 1.9, 12.59], [0.0, 3.8, 14.41], [-1.9, 1.9, 14.41], [0.0, 5.7, 16.22], [1.9, 3.8, 16.22], [-1.9, 1.9, 18.04], [0.0, 3.8, 18.04], [1.9, 3.8, 19.86], [-3.8, 1.9, 19.86], [-2.12, 4.72, 33.19], [-3.4, 3.44, 31.56], [-2.12, 4.72, 29.97], [-3.4, 3.44, 28.35], [-2.12, 4.73, 26.74], [-3.41, 3.45, 25.15], [-2.11, 4.69, 23.52], [-3.45, 3.46, 21.93], [-4.4, 7.0, 33.19], [-5.68, 5.72, 31.56], [3.2, 3.2, 29.97], [-5.68, 5.72, 28.35], [3.2, 3.2, 26.73], [1.93, 1.93, 25.13], [3.21, 3.22, 23.44], [1.91, 1.91, 21.88], [-5.16, 3.96, 33.19], [-2.64, 6.48, 31.56], [-5.16, 3.96, 29.97], [-2.64, 6.49, 28.35], [-5.17, 3.97, 26.74], [-2.65, 6.49, 25.15], [-5.19, 3.97, 23.5], [-2.58, 6.39, 21.93], [-2.88, 1.68, 33.19], [-0.36, 4.2, 31.56], [-2.88, 1.68, 29.97], [-0.36, 4.2, 28.35], [-2.88, 1.68, 26.74], [-0.35, 4.2, 25.15], [-2.92, 1.7, 23.52], [-0.34, 4.16, 21.93], [0.16, 2.44, 33.19], [-1.12, 1.16, 31.56], [0.16, 2.44, 29.97], [-1.12, 1.16, 28.35], [0.16, 2.44, 26.74], [-1.12, 1.16, 25.15], [0.16, 2.42, 23.5], [-1.22, 1.23, 21.93]], "relaxed_positions_A": [[-3.8, 3.8, 7.13], [-1.9, 5.7, 7.13], [-3.8, 5.7, 8.95], [-1.9, 3.8, 8.95], [-1.9, 5.7, 10.77], [-3.8, 3.8, 10.77], [-1.9, 3.8, 12.59], [-3.8, 5.7, 12.59], [-3.8, 3.8, 14.41], [-1.9, 5.7, 14.41], [-3.8, 5.71, 16.2], [-1.9, 3.8, 16.21], [-1.89, 5.71, 18.02], [-3.79, 3.8, 17.97], [-1.9, 3.83, 19.89], [-3.82, 5.68, 19.87], [0.0, 0.0, 7.13], [-5.7, 5.7, 7.13], [0.0, 1.9, 8.95], [-5.7, 3.8, 8.95], [-5.7, 5.7, 10.77], [0.0, 0.0, 10.77], [-5.7, 3.8, 12.59], [0.0, 1.9, 12.59], [0.0, 0.0, 14.41], [-5.7, 5.7, 14.41], [-0.0, 1.9, 16.2], [-5.71, 3.8, 16.2], [-5.7, 5.7, 17.97], [0.0, 0.0, 18.02], [-5.66, 3.81, 19.88], [0.0, 1.94, 19.88], [0.0, 3.8, 7.13], [-1.9, 1.9, 7.13], [-3.8, 1.9, 8.95], [1.9, 3.8, 8.95], [-1.9, 1.9, 10.77], [0.0, 3.8, 10.77], [1.9, 3.8, 12.59], [-3.8, 1.9, 12.59], [0.0, 3.8, 14.41], [-1.9, 1.9, 14.41], [0.0, 5.71, 16.2], [1.91, 3.81, 16.21], [-1.9, 1.91, 18.02], [-0.01, 3.81, 17.97], [1.88, 3.79, 19.86], [-3.77, 1.9, 19.89], [-2.13, 4.71, 33.21], [-3.41, 3.43, 31.58], [-2.13, 4.71, 29.99], [-3.41, 3.43, 28.37], [-2.12, 4.72, 26.75], [-3.41, 3.45, 25.15], [-2.09, 4.7, 23.5], [-3.49, 3.5, 21.94], [-4.41, 6.99, 33.21], [-5.69, 5.71, 31.58], [3.19, 3.19, 29.99], [-5.69, 5.72, 28.37], [3.2, 3.2, 26.76], [1.92, 1.92, 25.16], [3.21, 3.21, 23.49], [1.91, 1.91, 21.96], [-5.17, 3.95, 33.21], [-2.65, 6.47, 31.58], [-5.17, 3.95, 29.99], [-2.65, 6.48, 28.37], [-5.17, 3.96, 26.76], [-2.65, 6.47, 25.16], [-5.2, 3.97, 23.53], [-2.63, 6.42, 21.97], [-2.89, 1.67, 33.21], [-0.37, 4.19, 31.58], [-2.89, 1.67, 29.99], [-0.37, 4.19, 28.37], [-2.89, 1.68, 26.75], [-0.36, 4.19, 25.15], [-2.91, 1.71, 23.5], [-0.31, 4.12, 21.94], [0.15, 2.43, 33.21], [-1.13, 1.15, 31.58], [0.15, 2.43, 29.99], [-1.13, 1.15, 28.37], [0.15, 2.44, 26.75], [-1.14, 1.15, 25.16], [0.16, 2.41, 23.53], [-1.18, 1.17, 21.97]], "largest_force_eV_per_A": 0.061}, "run_times": ["structure search with the learned potential PET-MAD and D3 (88 atoms): 169 s on 16 vCPUs (AMD EPYC).", "r²SCAN+rVV10 relaxation of a slab in our DFT code, 5 runs (40 to 88 atoms): 28 to 1,572 s each on 16 vCPUs (AMD EPYC, Intel Xeon).", "r²SCAN+rVV10 single point of a slab in our DFT code (88 atoms): 1,352 s on 60 vCPUs (AMD EPYC).", "r²SCAN+rVV10 relaxation of a slab in our DFT code, 3 runs (48 to 88 atoms): 395 to 4,881 s each on 16 vCPUs (AMD EPYC, Intel Xeon).", "r²SCAN+rVV10 single point of a slab in our DFT code, 4 runs (40 to 48 atoms): 26 to 166 s each on 16 vCPUs (Intel Xeon).", "r²SCAN+rVV10 single point of a slab in our DFT code, 2 runs (88 atoms): 284 to 325 s each on 60 vCPUs (AMD EPYC)."]}